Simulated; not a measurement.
{"formula": "Zn4V2O9", "space_group": "P2_1", "property": "second-order optical susceptibility", "method": {"name": "r²SCAN perturbation theory to third order, for the electrons at low frequency with the ions held", "program": "The DFT code, with our own scripts for the figures over directions", "known_error": "In our tests on 17 crystals with gaps over 1.5 eV in r²SCAN, a main entry was typically 15% from the one measured with infrared light and at worst 3 times it, in NaNO₂, and small entries were far rougher."}, "notes": ["The response has local fields but no excitons, and keeps r²SCAN's own gap, which is about 2.7 eV on its k-mesh, though a mesh can miss the band edges.", "d is half of χ⁽²⁾, in Voigt's notation with x along a, y along b and z normal to both. Symmetry, and Kleinman's at low frequency, gives the entries that aren't listed, and all change sign in the inverted crystal.", "A powder's d is Kurtz and Perry's root mean square over orientations, which ignores phase matching. The largest d is a size, without its sign.", "Miller's ratio is the powder's d over the cube of the mean linear susceptibility.", "r²SCAN can make the gap of an oxide of Zn far too narrow and the electrons' response too large, as in our tests it made ZnO's d₃₃ three times what Zu et al. (arXiv:2304.14532) measured.", "The remaining notes are on the crystal's structure and ground state.", "In our tests on thirteen oxides of pentavalent V, the gap in r²SCAN was from 13% narrower than the measured one to 30% wider, and more often wider."], "structure": {"cell": {"a": 9.668, "b": 8.135, "c": 10.326, "beta": 117.27}, "sites": [["Zn", "2a", 0.0635, 0, 0.2366], ["Zn", "2a", 0.0664, 0.3882, 0.2273], ["Zn", "2a", 0.1936, 0.7517, 0.0823], ["Zn", "2a", 0.2518, 0.0068, 0.7402], ["Zn", "2a", 0.2607, 0.3816, 0.7376], ["Zn", "2a", 0.285, 0.7031, 0.3885], ["Zn", "2a", 0.3976, 0.4536, 0.2069], ["Zn", "2a", 0.4403, 0.0301, 0.2824], ["V", "2a", 0.0425, 0.7037, 0.5565], ["V", "2a", 0.144, 0.1748, 0.0035], ["V", "2a", 0.3598, 0.1894, 0.5202], ["V", "2a", 0.4678, 0.6776, 0.9696], ["O", "2a", 0.0115, 0.1824, 0.0794], ["O", "2a", 0.0581, 0.878, 0.6616], ["O", "2a", 0.0796, 0.5307, 0.6683], ["O", "2a", 0.0716, 0.3144, 0.8707], ["O", "2a", 0.131, 0.1964, 0.6013], ["O", "2a", 0.1377, 0.9768, 0.9455], ["O", "2a", 0.1848, 0.718, 0.5096], ["O", "2a", 0.1863, 0.1892, 0.3658], ["O", "2a", 0.2214, 0.5411, 0.2342], ["O", "2a", 0.2591, 0.8911, 0.2555], ["O", "2a", 0.3205, 0.2277, 0.1486], ["O", "2a", 0.3456, 0.195, 0.8852], ["O", "2a", 0.3461, 0.6294, 0.0454], ["O", "2a", 0.3825, 0.3713, 0.6076], ["O", "2a", 0.3972, 0.0253, 0.6404], ["O", "2a", 0.4154, 0.8555, 0.878], ["O", "2a", 0.4482, 0.5263, 0.8454], ["O", "2a", 0.4987, 0.1765, 0.4597]], "relaxed_in": "r²SCAN", "starting_structure": "a measured one from the Crystallography Open Database"}, "values": {"powder_d_pm_per_V": 1.07, "largest_d_with_pump_and_harmonic_polarised_alike_pm_per_V": 1.54, "light_polarised_for_that_d": "at θ = 50° from z and φ = 50° from x", "d_pm_per_V": {"d14": 1.21, "d23": 0.4, "d16": -0.29, "d22": 0.14}, "refractive_indices_for_light_polarised": {"at θ = 71° from z and φ = 180° from x": 2.046, "along b": 2.056, "at θ = 19° from z and φ = 0° from x": 2.094}, "miller_ratio_pm_per_V": 0.031}, "ground_state": {"method": "r²SCAN", "program": "dft", "energy_above_hull_meV_per_atom": 8, "magnetic_order": "none"}, "run_times": {"this_property": ["r²SCAN DFPT Raman tensors and χ⁽²⁾ with their ground state (60 atoms, 3×3×3 k-mesh, further k-points of its own for the field's response): 16 s on one H100 GPU."]}}